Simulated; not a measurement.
{"material": "amorphous Si₅₈Sr₃₅Ba₇ oxide", "nominal_atomic_percent": {"Ba": 2.71, "O": 61.24, "Si": 22.48, "Sr": 13.57}, "how_its_cells_were_made": "The learned potential PET-MAD-S 1.6 cooled 6 melts of about 99 atoms (starting temperature 3700 to 4300 K) at 82 to 95 K/ps, with its pressure corrected to DFT's, to 45% of their starting temperature, and then to 300 K in a few ps. VASP, in r²SCAN+rVV10 without spin, then relaxed each glass's atoms and volume at 0 K. Springs kept the hot anions from pairing. So fast a quench leaves more disorder than a real glass has, and the composition may really crystallise or unmix.", "cell": "Number 5 of 6. One cell's values scatter about the glass's.", "atoms_in_the_cell": {"Ba": 3, "O": 60, "Si": 22, "Sr": 13}, "structure": {"method": "A learned potential's quench, last relaxed in r²SCAN+rVV10 by our DFT code.", "cubic_cell_side_angstrom": 11.288, "positions_angstrom": {"Ba": [[10.1, 5.83, 6.1], [6.43, 10.47, 8.48], [4.48, 10.69, 4.57]], "O": [[10.73, 1.48, 9.83], [9.43, 6.86, 8.44], [1.01, 4.43, 5.06], [1.78, 11.03, 4.32], [7.02, 3.81, 1.07], [3.13, 5.62, 7.63], [1.03, 8.35, 4.27], [11.17, 3.68, 2.08], [0.42, 10.32, 9.96], [4.37, 8.3, 8.42], [1.98, 7.39, 9.17], [7.22, 10.31, 0.03], [5.32, 4.26, 6.59], [8.52, 10.46, 2.29], [8.91, 0.14, 5.39], [5.96, 0.01, 2.32], [1.14, 7.17, 6.65], [11.1, 1.71, 5.56], [7.43, 7.14, 6.79], [0.55, 5.23, 8.28], [3.13, 8.74, 5.88], [0.97, 5.59, 0.38], [10.46, 0.07, 0.78], [6.54, 7.48, 4.43], [2.82, 10.38, 1.53], [3.2, 1.58, 2.25], [7.27, 7.99, 9.4], [2.82, 6.43, 4.73], [4.25, 3.48, 11.25], [6.32, 9.46, 6.06], [11.07, 9.98, 5.79], [9.76, 3.32, 8.18], [5.42, 2.07, 5.08], [8.51, 5.88, 3.83], [8.82, 8.77, 5.15], [6.28, 1.98, 10.5], [4.37, 2.2, 8.92], [10.24, 7.44, 0.2], [8.21, 1.23, 8.57], [7.87, 1.4, 1.2], [1.41, 8.26, 0.99], [3.38, 8.99, 10.69], [10.02, 1.24, 3.22], [9.03, 9.83, 7.57], [3.28, 2.49, 6.6], [3.98, 7.96, 1.75], [4.05, 0.75, 11.14], [1.48, 1.03, 0.27], [5.92, 5.05, 3.36], [10.86, 10.05, 3.1], [4.29, 6.54, 10.47], [0.0, 6.42, 2.39], [8.76, 2.98, 10.54], [8.72, 2.77, 4.93], [3.58, 3.88, 4.5], [4.21, 0.03, 7.33], [7.1, 7.02, 1.93], [2.18, 4.89, 2.69], [7.25, 5.33, 8.65], [2.0, 1.06, 8.34]], "Si": [[7.25, 11.15, 1.4], [7.45, 2.6, 0.14], [3.56, 7.71, 9.65], [4.49, 3.21, 5.72], [7.81, 6.83, 8.41], [0.63, 9.95, 4.37], [7.3, 8.31, 5.62], [1.72, 6.27, 7.98], [9.98, 11.18, 2.3], [0.35, 7.09, 0.86], [2.04, 7.73, 5.37], [6.97, 6.25, 3.36], [0.73, 4.98, 1.93], [2.34, 4.92, 4.36], [4.65, 2.12, 10.54], [0.2, 0.37, 10.78], [2.89, 0.63, 1.01], [9.46, 10.05, 6.08], [2.93, 8.86, 0.99], [3.46, 1.36, 7.8], [9.35, 2.13, 9.2], [9.68, 1.49, 4.89]], "Sr": [[4.91, 4.71, 9.03], [1.28, 2.07, 3.64], [2.09, 9.93, 8.05], [0.78, 2.9, 7.37], [4.39, 5.52, 1.43], [10.08, 5.14, 9.93], [9.26, 7.98, 2.65], [8.85, 3.71, 2.72], [4.82, 6.9, 6.4], [7.42, 2.99, 6.94], [9.55, 9.12, 9.79], [6.03, 8.25, 0.21], [5.42, 2.47, 2.69]]}}, "density": {"method": "The volume that VASP's r²SCAN+rVV10 gave after the learned potential's quench.", "known_error": "It was 4% from the measured density (root mean square) in 45 oxide glasses and dense films.", "g_per_cm3": 3.61}, "thermal_conductivity": {"method": "Calculated by the harmonic theory of Allen and Feldman, in r²SCAN+rVV10 without spin, by our plane-wave PAW DFT code. That relaxed the cell's atoms again at its volume, to 0.003 eV/Å, and found its force constants by perturbation theory, at 500 eV and Γ. They were interpolated to 4×4×4 wavevectors, with the long-ranged forces of the Born charges. A mode's diffusivity sums its couplings to the others by the heat flux, and we gave that sum's delta function a Gaussian's standard deviation of 1.2 meV, which is four spacings of the lower half of the modes. The modes have Bose–Einstein statistics, and the structure is frozen at every temperature. Anharmonicity, the long free paths of sound waves, any electrons' heat and a film's interfaces are left out.", "known_error": "It usually reads low, and it failed its check on films. For about 55 bulk oxide glasses at room temperature, it gave a median 0.8 of the measured value, and 0.65 to 1.1 for eight in ten. About a quarter of those were measured as diffusivities, which we multiplied by our own heat capacities. For 19 oxide and nitride films the median was 0.8 too, but that range was 0.5 to 1.6, and it predicted the changes between one laboratory's films no better than assuming none. In–Zn and In–Ga–Zn oxides read 0.45 to 0.75, and no oxide of Hf or Zr could be checked. Other temperatures are nearly unchecked, and the cold values can be much lower still, as Si₃N₄'s was at 100 K.", "cautions": ["Some of these results are doubtful; see the notes after them."], "at_300_k_w_per_m_k": 0.61, "along_x_y_and_z_at_300_k_w_per_m_k": [0.631, 0.584, 0.617], "by_temperature_w_per_m_k": {"100 K": 0.385, "150 K": 0.477, "200 K": 0.537, "250 K": 0.579, "300 K": 0.61, "400 K": 0.654, "500 K": 0.682, "600 K": 0.7}, "notes_on_the_results": {"cautions": ["In this cell, some interpolated modes away from Γ are imaginary, and are left out."]}}, "dielectric_response": {"method": "Perturbation theory in r²SCAN+rVV10 by our DFT code, on a shifted 2×2×2 mesh, with the ions' part from the harmonic modes at Γ. One soft mode can dominate that part in a cell.", "known_error": "These weren't themselves checked against measurements. In 356 oxide cells both constants were a median 2% above those of a method in VASP, whose static constant erred by about 25% against measured oxides. That one was 1.6 to 1.8 times too high for five of nine films with much La or Zr, and only 0.4 to 0.6 of the four highest measured constants, those of Nb₂O₅, SrTa₂O₆, LaLuO₃ and a bismuth borate.", "electronic_dielectric_constant": 2.68, "static_dielectric_constant": 10.0, "mean_born_charges_e": {"Ba": 2.65, "O": -1.77, "Si": 3.04, "Sr": 2.43}}, "run_times": ["r²SCAN+rVV10 relaxation, perturbation theory with a field and Allen–Feldman sums in our DFT code (98 atoms): 375 s on 16 vCPUs (AMD EPYC)."]}